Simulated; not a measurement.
{"formula": "As2OS2", "space_group": "P-1", "property": "electric field gradients and quadrupole couplings", "method": {"name": "r²SCAN+rVV10", "program": "dft", "known_error": "In our tests on 74 crystals, 83 quadrupole couplings of various elements lay typically 10% from the measured ones, and within 25% four times in five, though small ones can be far off."}, "notes": ["The gradients are for atoms at rest. Vzz is the tensor's principal value of largest size. A coupling is the size of eQVzz/h, for the isotope's tabulated quadrupole moment Q (Stone, IAEA, INDC(NDS)-0833, 2021). A site's number counts its element's sites in the structure's order.", "The remaining notes are on the crystal's structure and ground state.", "The gap in r²SCAN+rVV10 is typically 20 to 30% too narrow, by our tests."], "caution": "The crystal's structure or ground state is in some doubt; see the notes after the results.", "structure": {"cell": {"a": 5.539, "b": 7.959, "c": 10.449, "alpha": 101.62, "beta": 102.68, "gamma": 110.43}, "sites": [["As", "2i", -0.0014, 0.323, 0.3833], ["As", "2i", 0.0592, 0.19, 0.6216], ["As", "2i", 0.3194, 0.3422, 0.0603], ["As", "2i", 0.4062, 0.8884, 0.1657], ["O", "2i", 0.0005, 0.1105, 0.4365], ["O", "2i", 0.0811, 0.4129, 0.5688], ["S", "2i", 0.2204, 0.0549, 0.9041], ["S", "2i", 0.233, 0.5153, 0.9117], ["S", "2i", 0.4722, 0.8116, 0.7017], ["S", "2i", 0.4806, 0.7221, 0.3133]], "relaxed_in": "r²SCAN+rVV10", "starting_structure": "a guess, made by putting other elements into another crystal's structure, and relaxing or resizing it with learned potentials"}, "values": {"sites": {"As1": {"Vzz_1e21_V_per_m2": -24.4, "asymmetry": 0.78, "Vzz_axis": "at 51° to its shortest bond (to O)", "isotope": "75As", "quadrupole_coupling_size_MHz": 183, "highest_NQR_line_MHz": 100}, "As2": {"Vzz_1e21_V_per_m2": -24.6, "asymmetry": 0.77, "Vzz_axis": "at 49° to its shortest bond (to O)", "isotope": "75As", "quadrupole_coupling_size_MHz": 185, "highest_NQR_line_MHz": 101}, "As3": {"Vzz_1e21_V_per_m2": -16.8, "asymmetry": 0.12, "Vzz_axis": "at 42° to its shortest bond (to S)", "isotope": "75As", "quadrupole_coupling_size_MHz": 126, "highest_NQR_line_MHz": 63.3}, "As4": {"Vzz_1e21_V_per_m2": -18.2, "asymmetry": 0.07, "Vzz_axis": "at 56° to its shortest bond (to S)", "isotope": "75As", "quadrupole_coupling_size_MHz": 137, "highest_NQR_line_MHz": 68.5}, "O1": {"Vzz_1e21_V_per_m2": -11.4, "asymmetry": 0.6, "isotope": "17O", "quadrupole_coupling_size_MHz": 7.04, "highest_NQR_line_MHz": 1.99}, "O2": {"Vzz_1e21_V_per_m2": -10.1, "asymmetry": 0.7, "isotope": "17O", "quadrupole_coupling_size_MHz": 6.23, "highest_NQR_line_MHz": 1.73}, "S1": {"Vzz_1e21_V_per_m2": -17.4, "asymmetry": 0.64, "isotope": "33S", "quadrupole_coupling_size_MHz": 29.2, "highest_NQR_line_MHz": 15.5}, "S2": {"Vzz_1e21_V_per_m2": -16.3, "asymmetry": 0.55, "isotope": "33S", "quadrupole_coupling_size_MHz": 27.3, "highest_NQR_line_MHz": 14.3}, "S3": {"Vzz_1e21_V_per_m2": -15.6, "asymmetry": 0.74, "isotope": "33S", "quadrupole_coupling_size_MHz": 26.1, "highest_NQR_line_MHz": 14.2}, "S4": {"Vzz_1e21_V_per_m2": -16.3, "asymmetry": 0.56, "isotope": "33S", "quadrupole_coupling_size_MHz": 27.4, "highest_NQR_line_MHz": 14.4}}}, "ground_state": {"method": "r²SCAN+rVV10", "program": "dft", "energy_above_hull_meV_per_atom": 66, "magnetic_order": "none"}, "notes_on_the_results": {"notes": ["By Löwdin's projections, As1's p orbital along the axis of Vzz holds 0.99 electrons, and the two across it 0.63 each on average; As2's p orbital along the axis of Vzz holds 0.98 electrons, and the two across it 0.64 each on average; As4's p orbital along the axis of Vzz holds 1.13 electrons, and the two across it 0.81 each on average. These counts move charge from anions to cations, so they compare only between sites with like neighbours, and to about 0.03 electron. In our tests such counts followed large changes of a gradient, but not always those of about 10%.", "The remaining notes are on the crystal's structure and ground state.", "Learned potentials relaxed some other structures of this formula and put them higher, and DFT didn't calculate them, so one may still be lower."]}, "run_times": {"this_property": ["r²SCAN+rVV10 single point with electric field gradients (20 atoms, 120 k-points): 17 s on 16 vCPUs (AMD EPYC).", "r²SCAN+rVV10 single point (20 atoms, 120 k-points): 26 s on 16 vCPUs (AMD EPYC).", "Together these used 11 vCPU-minutes."]}}